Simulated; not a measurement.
{"formula": "Mn2Pd6Au", "space_group": "Fmmm", "property": "magnetocrystalline anisotropy and orbital moments", "method": {"name": "r²SCAN with spin–orbit coupling, in the projected form, by second variation, summed by tetrahedra", "program": "dft", "known_error": "On 20 ferromagnetic metals in our tests, given their measured structures and orders, it had the measured easy direction for 16 and the anisotropy constant within a factor of two for 10, but another order can reverse its sign. r²SCAN has no unique form for spins that can tilt. On 60 random magnets with small cells, in the DFT code but with smearing, older PAW data and coarser k-meshes, the spin–orbit part in its multicollinear form, which we trust less, differed from the projected form's by a median of 21%, and had the other sign for 6. In the projected form, second variation came within 10% of self-consistent runs for 56 of the 58 of those that had both."}, "notes": ["With so heavy an element, second variation can be a third off a self-consistent result.", "The anisotropy is for 0 K, and includes the dipolar energy. We haven't tested the orbital moments against measurements.", "An element's sites are numbered as they come in the structure.", "The remaining notes are on the crystal's structure and ground state.", "r²SCAN can give a metal moments that are too large, or that the real one lacks, and can choose the wrong order."], "structure": {"cell": {"a": 4.012, "b": 11.347, "c": 11.969}, "sites": [["Mn", "8i", 0, 0, 0.3363], ["Pd", "8h", 0, 0.3328, 0], ["Pd", "16m", 0, 0.1622, 0.1702], ["Au", "4a", 0, 0, 0]], "relaxed_in": "r²SCAN", "starting_structure": "a calculated one from the Alexandria database"}, "values": {"anisotropy_constant_MJ_per_m3": 0.53, "anisotropy_energy_meV_per_magnetic_atom": 0.23, "easy_axis": "a", "hard_axis": "c", "direction_is_clear_of_the_k_point_error": true, "orbital_moments_μB": {"spins along a": {"Mn": 0.018, "Pd2": 0.003}, "spins along b": {"Mn": 0.013, "Pd2": -0.002}}}, "ground_state": {"method": "r²SCAN", "program": "dft", "energy_above_hull_meV_per_atom": 14, "magnetic_order": "antiferromagnetic"}, "notes_on_the_results": {"notes": ["In the calculated order, spins are opposed in all of the Mn–Mn pairs at 2.88 Å and in all at 3.92 Å. The real crystal's pattern can be another.", "Spin–orbit coupling is added to the collinear state by second variation. In r²SCAN the spin moments within atomic spheres are Mn ±4.17 μB.", "The easiest direction is a. Spins along b cost 0.227 meV per magnetic atom more, and along c, the hardest, 0.242. The barrier between the first two is K = 0.53 MJ/m³, to within about 0.08 from the k-points and how they are summed.", "In meV per magnetic atom, the energy along b less that along a is made of +0.248 from spin–orbit coupling in second variation with smearing, +0.007 from removing the smearing and −0.029 from the dipolar fields between the atoms (without a sample's shape). Half the change in each element's spin–orbit energy is Mn +0.085, Pd +0.072, Au +0.087. That splits what two elements cause together equally between them, and would add up to the first part if second order were exact.", "Orbital moments are means over a site's atoms, projected on orthogonalised (Löwdin) atomic orbitals, in second variation, and positive where parallel to the atom's spin.", "The dipolar part is summed over the spin density of the run without spin–orbit coupling. It leaves out each atom's field on itself, taking an atom to be all the points that lie nearest to it.", "In its projected form, r²SCAN sees the spin density only along the direction that is being tested, so a tilt of the spins away from that direction has no exchange field.", "The finest k-mesh has 10,125 points. The directions' energies are summed on it by tetrahedra, which have no smearing but converge more slowly with the k-mesh. The density, the spin and orbital moments and the elements' shares have a Gaussian smearing of 0.1 eV. The PAW data and the cutoff, of 528 eV, are the defaults of the DFT code."]}, "run_times": {"this_property": ["r²SCAN single point (9 atoms, 375 k-points, spin-polarised): 39 s on 8 vCPUs (Intel Xeon).", "NumPy and SciPy, dipolar sum over the spin density: 5 s on 8 vCPUs (Intel Xeon).", "r²SCAN single point with force-theorem magnetic anisotropy, continued from the converged state, 2 runs (9 atoms, 375 k-points, spin-polarised): 9.1 min (3,000-point k-mesh for the non-self-consistent bands) and 28 min (10,125-point k-mesh for the non-self-consistent bands) on 8 vCPUs (Intel Xeon).", "Together these used 5.1 vCPU-hours."]}}